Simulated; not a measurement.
{"material": "amorphous SiO₂/largely crystalline HfO₂ with an oxide layer of 75% Ac and 25% Lu", "family": "dipole layers between amorphous silica and largely crystalline hafnia", "design": {"dopant": "Ac", "codopant": "Lu", "share": 25}, "added_cations_1e14_per_cm2": {"Ac": 5.44, "Lu": 1.81}, "method": "Learned potentials made this structure. NEP89 quenched the two films, and PET-MAD relaxed them, and then, with every mass set to 25 u, melted the middle of the stack at 5000 K, held it at 3200 K for 4.5 ps, cooled it to 1400 K in 9 ps and then to 100 K, and relaxed it. r²SCAN at 500 eV (PAW, Γ point, dipole correction) then relaxed it for up to 12 steps, towards 0.12 eV/Å. Atoms tagged 0 stayed where the potentials put them, and those tagged 2 moved as one body. The undoped stacks' and crystalline oxides' values were calculated beforehand in the DFT code, with the same PAW files. A threshold shift is the vacuum step of a blank, which is the same stack with a layer of HfO₂, less this stack's.", "check_against_measurements": "This method missed its check: for six elements, differences between mean shifts were 0.32 V off, where 0.25 was allowed and predicting no change gives 0.44. That supports a large change's direction, and not its size. The other quantities are unchecked. No measured shift was compared for Ac. No measured shift was compared for Lu.", "limits": "There is no silicon channel, gate metal or fixed charge, and the layer was put at the interface by hand. The potentials have no explicit long-range electrostatics. PET-MAD's energies favour large dipoles more than r²SCAN's do, so it probably exaggerates differences between layers. The slab's free faces can set its gap. The melt's height is fixed by an assumed volume for each oxide, which the added thickness mostly repeats.", "note": "This is one small glass. Its step scatters from glass to glass by 0.6 to 1.2 V, depending on the layer, so only the mean of many is a prediction. A state's shares are as the DFT code divides it among the atoms, and another division would give other shares.", "zero_of_the_shifts": "The blank only adds HfO₂ to HfO₂, which should shift nothing, yet its vacuum step lies 0.26 ± 0.05 V from that of the stack with no layer, for an unknown cause. So the zero of these shifts is unsure by about that much, and those from the blank were mostly more negative than the measured ones.", "threshold_shift_of_all_cells_V": {"mean": -0.499, "standard_error": 0.071, "cells": 128, "mean_from_the_stack_with_no_layer": -0.234}, "r2SCAN": {"vacuum_step_hafnia_less_silica_eV": -0.51, "slab_gap_eV": 3.841, "highest_filled_state_shares": {"O": 0.91, "Si": 0.0, "Hf": 0.04, "Ac": 0.04, "Lu": 0.0}, "lowest_empty_state_shares": {"O": 0.63, "Si": 0.32, "Hf": 0.01, "Ac": 0.03, "Lu": 0.01}, "threshold_shift_V": -0.406, "largest_force_left_eV_per_angstrom": 0.114, "dopants": {"Ac": {"effective_coordination_number": 5.52, "oxygen_bond_angstrom": 2.522, "share_of_its_oxygens_on_Si": 0.52, "share_of_its_oxygens_on_Hf": 0.61}, "Lu": {"effective_coordination_number": 5.29, "oxygen_bond_angstrom": 2.192, "share_of_its_oxygens_on_Si": 0.5, "share_of_its_oxygens_on_Hf": 0.58}}, "Si_O_Si_bridges": 39, "oxygens_on_one_Si": 18, "O_O_bonds": 0}, "structure_from_the_learned_potentials": {"cell_angstrom": [10.5, 10.5, 30.0], "elements": "O O O O O O O O O O Si O O Si O Si O Si Si Si O O Si O Si Si O O O O O O O O O Si Si Si Si O O O O Si Si Si Si O O O O O O Si O Si Si Si O Si Si O O O Si O O O O O O O O O Hf O O Hf O O O O Hf Hf O Hf Hf O O O O O O O Hf Hf Hf O O O Hf O O O O Hf O O O O O Hf Hf O O O O Hf O O O Hf Hf O O Hf Hf O O O Hf O Hf O O Hf Hf O Hf O Hf O O O O O O O Ac Ac Ac Lu Ac O O Ac O O O Lu O O O Ac", "tags": "11111101011001100110110011000111111010000000110010101101010001010100000021221212222211112112111112211221111222121222221121212211222221111121221111111111111111111111", "positions_angstrom": [[10.042, 0.181, 17.363], [4.224, 4.902, 12.915], [0.229, 8.178, 12.238], [0.942, 0.502, 10.43], [0.237, 4.771, 10.465], [2.448, 6.783, 12.134], [4.453, 9.65, 6.82], [0.208, 1.746, 12.643], [8.537, 1.467, 6.372], [8.95, 6.763, 10.916], [4.024, 6.405, 12.429], [7.376, 3.233, 5.059], [0.946, 4.693, 7.06], [1.393, 1.581, 11.577], [5.72, 0.066, 10.604], [6.876, 3.673, 8.982], [5.668, 2.308, 6.584], [7.605, 8.791, 14.302], [1.734, 4.2, 10.052], [7.638, 4.477, 6.1], [7.832, 4.506, 10.087], [6.953, 2.129, 9.473], [7.037, 1.801, 5.844], [3.736, 7.984, 8.879], [2.89, 1.484, 15.822], [10.239, 10.238, 9.619], [4.227, 7.091, 6.472], [0.634, 2.072, 6.652], [2.06, 8.692, 6.954], [8.185, 8.464, 12.801], [8.718, 4.941, 16.154], [2.959, 5.298, 9.598], [4.563, 7.468, 13.538], [2.61, 2.872, 14.98], [5.546, 4.876, 16.183], [10.15, 5.696, 7.084], [1.054, 6.918, 12.936], [1.544, 3.213, 7.39], [5.978, 0.838, 9.231], [6.539, 0.26, 5.467], [0.088, 8.867, 8.786], [5.784, 6.479, 8.449], [7.687, 3.846, 7.598], [4.573, 2.698, 7.71], [0.19, 1.608, 16.927], [4.304, 6.511, 9.408], [0.469, 8.68, 7.204], [9.09, 5.178, 5.959], [4.749, 6.693, 10.959], [5.279, 3.87, 8.624], [6.924, 7.492, 14.924], [10.352, 9.984, 6.428], [0.205, 5.608, 13.083], [9.209, 8.209, 11.587], [9.738, 0.863, 8.559], [1.59, 6.798, 15.86], [5.798, 6.813, 6.842], [9.235, 5.391, 10.082], [4.536, 1.378, 8.665], [9.944, 0.983, 6.958], [3.575, 8.362, 7.29], [1.354, 7.592, 14.414], [6.461, 5.6, 6.013], [2.548, 0.117, 15.074], [6.073, 9.755, 6.683], [2.085, 3.161, 11.325], [9.519, 5.755, 8.577], [6.605, 8.215, 6.531], [3.15, 3.108, 7.049], [6.627, 10.364, 8.099], [1.504, 2.949, 8.977], [10.481, 7.232, 6.687], [4.64, 1.345, 23.124], [9.771, 10.432, 21.312], [1.138, 8.066, 24.514], [1.135, 9.32, 22.93], [6.66, 2.295, 17.822], [6.387, 5.481, 23.413], [9.575, 2.962, 20.578], [1.14, 6.594, 23.126], [6.386, 4.106, 24.884], [8.134, 9.322, 22.931], [9.887, 5.483, 23.414], [4.64, 2.814, 24.515], [8.86, 9.267, 15.248], [5.186, 6.747, 15.556], [2.833, 0.914, 19.526], [6.698, 10.279, 16.718], [8.137, 6.597, 23.123], [6.416, 8.088, 20.305], [4.666, 10.431, 19.194], [1.141, 4.068, 22.934], [7.64, 5.002, 18.815], [6.405, 0.061, 21.265], [6.113, 1.189, 15.437], [4.746, 4.162, 20.752], [7.182, 3.936, 16.842], [2.889, 1.666, 24.941], [2.887, 4.107, 24.892], [8.001, 0.06, 19.182], [8.092, 4.234, 20.804], [9.883, 1.668, 24.941], [2.889, 6.918, 24.941], [3.462, 7.807, 20.38], [6.559, 2.867, 20.683], [6.29, 6.688, 18.881], [1.291, 10.247, 19.253], [6.387, 9.358, 24.889], [8.138, 1.35, 23.115], [4.638, 6.596, 23.122], [1.337, 5.016, 19.013], [9.885, 0.232, 23.414], [6.163, 1.315, 19.456], [6.386, 6.915, 24.94], [9.887, 6.918, 24.94], [4.644, 9.321, 22.929], [4.635, 4.069, 22.932], [2.887, 0.232, 23.414], [2.883, 4.866, 21.274], [9.411, 7.983, 20.013], [1.137, 1.344, 23.13], [4.704, 9.164, 20.836], [4.639, 8.066, 24.513], [9.874, 5.384, 21.239], [2.888, 9.359, 24.882], [8.137, 2.816, 24.51], [8.324, 9.509, 17.319], [6.362, 5.393, 21.263], [8.138, 4.074, 22.928], [6.392, 1.665, 24.938], [8.137, 8.066, 24.515], [9.886, 4.109, 24.885], [6.39, 0.229, 23.413], [4.799, 5.238, 19.043], [6.56, 10.03, 14.1], [0.989, 4.104, 20.754], [8.157, 9.252, 20.811], [3.066, 0.019, 21.288], [1.138, 2.817, 24.518], [0.966, 5.281, 15.947], [2.888, 5.479, 23.418], [9.882, 9.359, 24.886], [4.252, 2.536, 19.556], [1.896, 1.656, 17.192], [5.032, 1.546, 13.71], [0.016, 1.714, 15.341], [9.197, 9.585, 10.709], [7.912, 7.651, 17.856], [4.66, 9.959, 12.506], [9.974, 3.886, 14.45], [9.865, 6.058, 17.993], [10.096, 1.16, 19.608], [0.437, 10.196, 14.137], [4.374, 1.643, 16.435], [5.308, 7.43, 17.36], [3.115, 4.348, 17.477], [0.892, 7.665, 17.004], [7.428, 2.664, 15.268], [3.182, 6.47, 15.974], [3.605, 2.936, 13.137], [1.526, 2.298, 20.103], [10.042, 2.736, 17.827], [2.707, 0.959, 12.295], [1.201, 8.338, 20.654]]}, "structure_after_r2SCAN": {"cell_angstrom": [10.5, 10.5, 30.0], "elements": "O O O O O O O O O O Si O O Si O Si O Si Si Si O O Si O Si Si O O O O O O O O O Si Si Si Si O O O O Si Si Si Si O O O O O O Si O Si Si Si O Si Si O O O Si O O O O O O O O O Hf O O Hf O O O O Hf Hf O Hf Hf O O O O O O O Hf Hf Hf O O O Hf O O O O Hf O O O O O Hf Hf O O O O Hf O O O Hf Hf O O Hf Hf O O O Hf O Hf O O Hf Hf O Hf O Hf O O O O O O O Ac Ac Ac Lu Ac O O Ac O O O Lu O O O Ac", "tags": "11111101011001100110110011000111111010000000110010101101010001010100000021221212222211112112111112211221111222121222221121212211222221111121221111111111111111111111", "positions_angstrom": [[10.306, 0.1, 17.393], [4.496, 4.786, 12.86], [0.424, 8.045, 12.144], [1.055, 0.506, 10.346], [0.273, 4.766, 10.446], [2.517, 6.449, 12.165], [4.453, 9.65, 6.82], [0.371, 1.638, 12.628], [8.537, 1.467, 6.372], [8.984, 6.776, 10.863], [4.138, 6.279, 12.437], [7.376, 3.233, 5.059], [0.946, 4.693, 7.06], [1.534, 1.543, 11.54], [5.765, 0.054, 10.591], [6.876, 3.673, 8.982], [5.668, 2.308, 6.584], [7.824, 8.704, 14.335], [1.775, 4.194, 10.059], [7.638, 4.477, 6.1], [7.852, 4.494, 10.08], [6.956, 2.13, 9.45], [7.037, 1.801, 5.844], [3.736, 7.984, 8.879], [3.22, 1.326, 15.785], [10.297, 10.253, 9.628], [4.227, 7.091, 6.472], [0.634, 2.072, 6.652], [2.06, 8.692, 6.954], [8.414, 8.385, 12.842], [8.872, 4.869, 16.228], [2.981, 5.302, 9.55], [4.628, 7.37, 13.534], [2.931, 2.757, 15.015], [5.704, 4.821, 16.166], [10.15, 5.696, 7.084], [1.121, 6.741, 12.926], [1.544, 3.213, 7.39], [5.978, 0.838, 9.231], [6.539, 0.26, 5.467], [0.088, 8.867, 8.786], [5.784, 6.479, 8.449], [7.687, 3.846, 7.598], [4.573, 2.698, 7.71], [0.535, 1.47, 16.91], [4.303, 6.506, 9.414], [0.469, 8.68, 7.204], [9.09, 5.178, 5.959], [4.782, 6.675, 10.947], [5.279, 3.87, 8.624], [7.051, 7.43, 14.895], [10.352, 9.984, 6.428], [0.147, 5.522, 13.084], [9.373, 8.168, 11.584], [9.738, 0.863, 8.559], [1.738, 6.717, 15.852], [5.798, 6.813, 6.842], [9.264, 5.379, 10.085], [4.536, 1.378, 8.665], [9.944, 0.983, 6.958], [3.575, 8.362, 7.29], [1.484, 7.449, 14.371], [6.461, 5.6, 6.013], [2.918, -0.004, 14.939], [6.073, 9.755, 6.683], [2.174, 3.151, 11.298], [9.519, 5.755, 8.577], [6.605, 8.215, 6.531], [3.15, 3.108, 7.049], [6.627, 10.364, 8.099], [1.504, 2.949, 8.977], [10.481, 7.232, 6.687], [4.91, 1.228, 23.136], [10.048, 10.342, 21.321], [1.408, 7.949, 24.526], [1.406, 9.203, 22.943], [6.986, 2.225, 17.875], [6.657, 5.364, 23.425], [9.833, 2.893, 20.505], [1.41, 6.478, 23.138], [6.656, 3.99, 24.896], [8.404, 9.205, 22.943], [10.158, 5.366, 23.426], [4.91, 2.697, 24.527], [9.099, 9.138, 15.265], [5.328, 6.688, 15.582], [3.112, 0.809, 19.514], [7.024, 10.225, 16.706], [8.407, 6.48, 23.136], [6.692, 8.013, 20.332], [4.949, 10.336, 19.2], [1.411, 3.952, 22.946], [7.848, 4.936, 18.844], [6.676, -0.022, 21.285], [6.401, 1.114, 15.406], [5.01, 4.067, 20.74], [7.333, 3.897, 16.882], [3.16, 1.55, 24.953], [3.157, 3.991, 24.904], [8.275, -0.025, 19.195], [8.348, 4.149, 20.811], [10.153, 1.551, 24.953], [3.16, 6.801, 24.954], [3.793, 7.707, 20.325], [6.831, 2.779, 20.713], [6.497, 6.633, 18.893], [1.57, 10.152, 19.255], [6.657, 9.241, 24.901], [8.408, 1.233, 23.127], [4.908, 6.48, 23.134], [1.607, 4.979, 19.074], [10.155, 0.115, 23.426], [6.435, 1.235, 19.478], [6.656, 6.799, 24.952], [10.158, 6.801, 24.952], [4.914, 9.204, 22.941], [4.905, 3.952, 22.945], [3.157, 0.115, 23.426], [3.155, 4.754, 21.307], [9.669, 7.916, 19.989], [1.407, 1.228, 23.143], [4.98, 9.083, 20.84], [4.909, 7.949, 24.525], [10.133, 5.285, 21.262], [3.158, 9.242, 24.894], [8.408, 2.699, 24.522], [8.601, 9.406, 17.339], [6.62, 5.299, 21.29], [8.408, 3.957, 22.94], [6.662, 1.548, 24.95], [8.407, 7.95, 24.527], [10.156, 3.993, 24.897], [6.66, 0.112, 23.425], [5.058, 5.112, 19.034], [6.824, 9.976, 14.099], [1.258, 4.008, 20.763], [8.429, 9.17, 20.814], [3.331, -0.093, 21.291], [1.408, 2.701, 24.53], [1.17, 5.183, 15.966], [3.159, 5.363, 23.43], [10.153, 9.242, 24.898], [4.536, 2.422, 19.582], [2.238, 1.427, 17.165], [5.275, 1.506, 13.707], [0.349, 1.548, 15.326], [9.324, 9.589, 10.768], [8.102, 7.568, 17.866], [4.837, 9.872, 12.578], [10.072, 3.724, 14.524], [10.078, 5.958, 18.043], [10.378, 1.061, 19.593], [0.695, 10.039, 14.11], [4.695, 1.48, 16.432], [5.503, 7.366, 17.378], [3.284, 4.248, 17.438], [1.012, 7.62, 16.947], [7.659, 2.635, 15.285], [3.338, 6.444, 15.997], [3.808, 2.837, 13.112], [1.818, 2.21, 20.098], [10.479, 2.67, 17.775], [2.888, 0.929, 12.19], [1.491, 8.231, 20.648]]}, "run_times": ["melt and quench of 2 cells with the learned potential PET-MAD, 64 runs (164 atoms): 3,224 to 7,169 s each on 4 vCPUs (AMD EPYC, Intel Xeon).", "r²SCAN relaxation, 128 runs (164 atoms): 343 to 2,541 s each on 16 vCPUs (AMD EPYC, Intel Xeon).", "HSE06 single point, 4 runs (164 atoms): 760 to 2,092 s each on 16 vCPUs (AMD EPYC, Intel Xeon)."]}